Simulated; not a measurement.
{"formula": "LiInGeO4", "space_group": "Pnma", "property": "band gap", "method": {"name": "HSE06, without phonons or spin–orbit coupling, but for the values that name the coupling", "program": "dft"}, "values": {"band_gap_eV": 4.26, "gap_type": "direct", "valence_top_at": "Γ", "conduction_bottom_at": "Γ", "least_direct_gap_eV": 4.26, "band_gap_with_spin_orbit_eV": 4.26}, "structure": {"cell": {"a": 10.738, "b": 6.088, "c": 4.999}, "sites": [["Li", "4a", 0, 0, 0], ["In", "4c", 0.2282, 0.25, 0.4912], ["Ge", "4c", 0.4135, 0.25, 0.9395], ["O", "4c", 0.0599, 0.25, 0.712], ["O", "4c", 0.4064, 0.25, 0.2847], ["O", "8d", 0.166, 0.5317, 0.2721]], "relaxed_in": "r²SCAN", "starting_structure": "a calculated one from the Materials Project"}, "ground_state": {"method": "r²SCAN", "program": "dft", "energy_above_hull_meV_per_atom": 0, "band_gap_eV": 3.17, "magnetic_order": "none"}, "notes_on_the_results": {"notes": ["Spin–orbit coupling doesn't change the gap in r²SCAN on this structure, and so is taken not to change HSE06's."], "on_the_method": {"known_error": "In our tests on crystals other than halides to which it gave 4 to 6 eV, HSE06 missed 14 measured band gaps by 0.4 eV on average, nearly always too narrow, and 28 edges of absorption by as much, either way."}}, "run_times": {"this_property": ["HSE06 single point with band energies (28 atoms, 18 k-points, bands at 7 k-points): 23 s on 16 vCPUs (Intel Xeon 6975P-C).", "r²SCAN+SOC single point with band energies (28 atoms, 36 k-points, with a search for the band edges over many further k-points): 20 s on 16 vCPUs (AMD EPYC).", "Together these used 11 vCPU-minutes.", "Of these, the runs added for a study of the band edges with spin–orbit coupling (methods run: r²SCAN+SOC) used 5.3 vCPU-minutes.", "A calculation may also rest on runs that weren't added for it."]}}